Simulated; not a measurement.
{"formula": "Tl4ScBr7", "space_group": "C2/m", "property": "spin–orbit splittings at the band edges", "method": {"name": "r²SCAN with spin–orbit coupling", "program": "dft", "known_error": "In our tests on 11 semiconductors with no atom heavier than tellurium, r²SCAN's split-off energies were typically 5% under the measured ones (in Carrier and Wei, arXiv:cond-mat/0403409), while its gaps are usually too narrow, and its spin splittings have had only one test against measurement (Sakano et al., arXiv:1205.3005)."}, "notes": ["The bands, and so the gap, were made self-consistent with spin–orbit coupling, with no atom moved.", "The crystal has an inversion, which with time reversal keeps every level twofold, so no band's spins are split.", "Coordinates of k are in the reciprocal axes of the conventional cell.", "The remaining notes are on the crystal's structure and ground state.", "The gap of a halide in r²SCAN+rVV10 is typically 25 to 35% too narrow, by our tests."], "caution": "The crystal's structure or ground state is in some doubt; see the notes after the results.", "structure": {"cell": {"a": 20.712, "b": 5.284, "c": 7.511, "beta": 105.37}, "sites": [["Tl", "4i", 0.3142, 0, 0.7646], ["Tl", "4i", 0.4216, 0, 0.361], ["Sc", "2a", 0, 0, 0], ["Br", "2b", 0, 0.5, 0], ["Br", "4i", 0.0715, 0, 0.346], ["Br", "4i", 0.1133, 0, 0.9023], ["Br", "4i", 0.2754, 0, 0.3218]], "relaxed_in": "r²SCAN+rVV10", "starting_structure": "a calculated one from the Alexandria database"}, "values": {"r²SCAN_gap_without_the_coupling_eV": 2.39, "r²SCAN_gap_with_the_coupling_eV": 2.37, "valence_top_at": "near k = (0.03, 0.44, 0)", "conduction_bottom_at": "zone-boundary point k = (1, 0, 0)", "valence_spin_splitting_meV": 0, "valence_spin_splitting_coefficient_α_eV_Å": 0, "conduction_spin_splitting_meV": 0, "conduction_spin_splitting_coefficient_α_eV_Å": 0}, "ground_state": {"method": "r²SCAN+rVV10", "program": "dft", "energy_above_hull_meV_per_atom": 50, "magnetic_order": "none"}, "notes_on_the_results": {"notes": ["Without the coupling, neither edge is a threefold level that lies clear of the other bands, so no split-off energy is given.", "The remaining notes are on the crystal's structure and ground state.", "The crystal's strongest bonds, judged by their lengths, formed layers before its relaxation, and now form a three-dimensional network."]}, "run_times": {"this_property": ["r²SCAN single point (12 atoms, 30 k-points): 8 s on 4 vCPUs (Intel Xeon).", "r²SCAN single point (12 atoms, 135 k-points): 12 s on 16 vCPUs (Intel Xeon).", "r²SCAN single point with band energies, 2 runs (12 atoms, 30 k-points): 7 s (bands at 59 k-points) and 7 s (bands at 43 k-points) on 16 vCPUs (Intel Xeon).", "r²SCAN+SOC single point with band energies (12 atoms, 30 k-points, with a search for the band edges over many further k-points): 6 s on 16 vCPUs (AMD EPYC).", "Together these used 9.1 vCPU-minutes."]}}